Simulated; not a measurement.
{"material": "amorphous SiO₂/largely crystalline HfO₂ with an oxide layer of 75% Lu and 25% Al", "family": "dipole layers between amorphous silica and largely crystalline hafnia", "design": {"dopant": "Al", "codopant": "Lu", "share": 75}, "added_cations_1e14_per_cm2": {"Al": 1.81, "Lu": 5.44}, "method": "Learned potentials made this structure. NEP89 quenched the two films, and PET-MAD relaxed them, and then, with every mass set to 25 u, melted the middle of the stack at 5000 K, held it at 3200 K for 4.5 ps, cooled it to 1400 K in 9 ps and then to 100 K, and relaxed it. r²SCAN at 500 eV (PAW, Γ point, dipole correction) then relaxed it for up to 12 steps, towards 0.12 eV/Å. Atoms tagged 0 stayed where the potentials put them, and those tagged 2 moved as one body. The undoped stacks' and crystalline oxides' values were calculated beforehand in the DFT code, with the same PAW files. A threshold shift is the vacuum step of a blank, which is the same stack with a layer of HfO₂, less this stack's.", "check_against_measurements": "This method missed its check: for six elements, differences between mean shifts were 0.32 V off, where 0.25 was allowed and predicting no change gives 0.44. That supports a large change's direction, and not its size. The other quantities are unchecked. Measured with Al alone, in other stacks: +40 mV for each 10¹⁴/cm² (Suarez-Segovia et al., IEEE Electron Device Letters), and +0.12 V for 0.56 nm of its oxide (Zheng et al., IEEE Transactions on Electron Devices, 2022). No measured shift was compared for Lu.", "limits": "There is no silicon channel, gate metal or fixed charge, and the layer was put at the interface by hand. The potentials have no explicit long-range electrostatics. PET-MAD's energies favour large dipoles more than r²SCAN's do, so it probably exaggerates differences between layers. The slab's free faces can set its gap. The melt's height is fixed by an assumed volume for each oxide, which the added thickness mostly repeats.", "note": "This is one small glass. Its step scatters from glass to glass by 0.6 to 1.2 V, depending on the layer, so only the mean of many is a prediction. A state's shares are as the DFT code divides it among the atoms, and another division would give other shares.", "zero_of_the_shifts": "The blank only adds HfO₂ to HfO₂, which should shift nothing, yet its vacuum step lies 0.26 ± 0.05 V from that of the stack with no layer, for an unknown cause. So the zero of these shifts is unsure by about that much, and those from the blank were mostly more negative than the measured ones. This layer's mean shift is negative from the blank and positive from the stack with no layer, so the calculation doesn't show which way it moves a threshold.", "threshold_shift_of_all_cells_V": {"mean": -0.116, "standard_error": 0.075, "cells": 128, "mean_from_the_stack_with_no_layer": 0.149}, "r2SCAN": {"vacuum_step_hafnia_less_silica_eV": 0.347, "slab_gap_eV": 3.667, "highest_filled_state_shares": {"O": 0.95, "Si": 0.0, "Hf": 0.05, "Lu": 0.0, "Al": 0.0}, "lowest_empty_state_shares": {"O": 0.7, "Si": 0.16, "Hf": 0.02, "Lu": 0.1, "Al": 0.02}, "threshold_shift_V": -1.743, "largest_force_left_eV_per_angstrom": 0.086, "dopants": {"Al": {"effective_coordination_number": 3.82, "oxygen_bond_angstrom": 1.756, "share_of_its_oxygens_on_Si": 0.62, "share_of_its_oxygens_on_Hf": 0.12}, "Lu": {"effective_coordination_number": 5.25, "oxygen_bond_angstrom": 2.213, "share_of_its_oxygens_on_Si": 0.38, "share_of_its_oxygens_on_Hf": 0.62}}, "Si_O_Si_bridges": 40, "oxygens_on_one_Si": 16, "O_O_bonds": 0}, "structure_from_the_learned_potentials": {"cell_angstrom": [10.5, 10.5, 29.0], "elements": "O O Si O Si O O O O O Si Si O O O O O O O Si O O Si O O O O O Si O O O O Si O Si O Si O O Si O O O Si O O O Si O Si Si Si Si Si O O O O O O O O O Si Si Si Si O Si O Si O O O Hf O O O O O O O Hf Hf O O O O O Hf Hf O O O O O O Hf Hf O O Hf O Hf O O Hf Hf O Hf Hf O O Hf O Hf O O Hf O O O O O O Hf O Hf O O Hf O O O Hf O Hf Hf O O Hf Hf O O Lu Lu O O Lu O Al O O O O O O Lu O O Lu Al Lu", "tags": "11101100100001111100010011001010101110101001101101000000001100000111111121221212111222211121221111211111122112211222122221212222112211121122211211111111111111111111", "positions_angstrom": [[4.117, 1.963, 13.718], [10.3, 4.74, 9.678], [1.219, 0.722, 9.304], [2.556, 7.418, 8.742], [3.893, 6.776, 18.351], [0.85, 3.389, 15.183], [2.048, 0.667, 7.915], [3.734, 3.728, 5.981], [1.299, 9.653, 9.839], [0.396, 8.59, 7.697], [4.088, 7.032, 8.392], [5.14, 9.681, 6.862], [4.251, 5.845, 7.304], [0.475, 6.07, 16.001], [4.905, 0.234, 11.994], [5.6, 3.291, 11.868], [0.276, 7.298, 10.007], [1.125, 5.55, 11.807], [7.866, 5.01, 7.592], [4.957, 4.532, 6.666], [5.914, 10.472, 8.064], [8.241, 10.412, 9.374], [1.022, 4.642, 8.555], [4.654, 8.32, 7.602], [1.54, 0.905, 14.016], [6.219, 9.026, 10.201], [7.579, 8.41, 7.893], [7.849, 2.363, 8.332], [0.496, 1.834, 14.9], [9.134, 9.117, 5.82], [9.548, 1.827, 14.193], [1.551, 3.405, 7.643], [7.101, 4.227, 9.97], [1.189, 8.236, 9.045], [7.244, 9.608, 12.591], [10.374, 5.961, 10.822], [3.8, 5.756, 11.779], [7.139, 3.821, 8.412], [6.476, 6.149, 12.035], [9.204, 5.132, 5.449], [2.489, 4.875, 11.253], [6.347, 9.361, 5.787], [3.873, 10.435, 6.189], [2.333, 4.812, 9.622], [5.945, 9.451, 11.713], [7.524, 7.031, 5.706], [4.909, 8.142, 12.17], [5.074, 10.024, 14.404], [2.306, 0.413, 6.331], [1.979, 1.581, 10.388], [7.704, 5.474, 6.044], [7.001, 9.549, 8.887], [0.225, 5.644, 5.837], [2.143, 3.384, 6.101], [7.676, 8.526, 6.268], [5.615, 3.677, 7.883], [6.231, 4.824, 5.637], [2.024, 1.841, 5.598], [4.956, 6.749, 9.752], [10.22, 1.404, 9.217], [0.423, 7.21, 5.381], [0.58, 5.734, 7.431], [1.295, 9.807, 5.666], [1.266, 4.502, 5.272], [0.193, 8.676, 6.106], [5.102, 6.625, 11.358], [7.919, 5.629, 12.729], [8.62, 1.469, 9.46], [9.094, 6.261, 11.758], [7.118, 3.314, 11.327], [8.04, 4.037, 12.427], [5.294, 0.881, 13.536], [9.167, 6.897, 21.893], [9.125, 5.486, 17.853], [7.418, 9.65, 23.666], [5.67, 8.361, 23.287], [4.124, 0.253, 19.967], [2.172, 4.377, 21.703], [2.172, 2.011, 18.2], [3.921, 1.967, 23.725], [7.386, 3.575, 16.01], [4.122, 2.998, 19.706], [0.734, 8.723, 16.721], [9.174, 3.118, 23.291], [0.419, 0.533, 22.192], [5.675, 4.369, 21.706], [0.423, 1.967, 23.72], [0.29, 5.619, 19.931], [9.052, 0.188, 17.946], [6.273, 5.492, 17.809], [9.168, 8.362, 23.285], [9.028, 9.588, 19.699], [3.915, 9.651, 23.661], [7.419, 7.21, 23.713], [7.563, 0.208, 15.858], [7.554, 8.071, 16.777], [9.548, 8.001, 18.48], [7.493, 5.484, 20.062], [7.419, 5.778, 22.187], [9.233, 9.216, 16.523], [4.156, 5.719, 19.635], [9.408, 2.847, 17.531], [5.768, 9.582, 19.66], [6.692, 1.57, 13.665], [9.212, 4.194, 19.512], [3.916, 7.212, 23.713], [3.919, 4.407, 23.659], [8.266, 0.317, 13.974], [0.654, 6.632, 17.99], [0.415, 9.652, 23.657], [3.918, 5.78, 22.187], [7.644, 6.824, 18.442], [3.509, 10.398, 16.758], [7.423, 1.965, 23.728], [3.92, 0.533, 22.199], [0.421, 4.408, 23.654], [4.076, 1.402, 18.318], [5.673, 9.62, 21.708], [2.17, 6.9, 21.889], [5.674, 3.115, 23.293], [2.172, 1.647, 21.905], [7.412, 0.267, 20.127], [5.669, 6.894, 21.896], [2.828, 3.524, 12.123], [2.167, 9.623, 21.703], [9.172, 4.372, 21.703], [2.172, 3.119, 23.289], [5.672, 1.644, 21.912], [1.965, 9.849, 15.667], [1.691, 4.817, 17.801], [9.17, 1.648, 21.907], [7.421, 0.53, 22.2], [5.926, 0.254, 17.976], [0.208, 0.226, 19.959], [2.412, 7.396, 18.532], [2.168, 8.364, 23.282], [0.22, 2.905, 19.795], [0.253, 1.485, 18.358], [0.418, 5.782, 22.181], [7.424, 4.406, 23.661], [9.163, 9.623, 21.706], [5.737, 4.169, 19.352], [7.374, 2.091, 17.304], [0.42, 7.212, 23.709], [7.35, 8.256, 19.803], [2.298, 4.965, 15.82], [9.365, 4.496, 15.852], [5.435, 2.79, 17.61], [4.251, 4.612, 14.511], [5.837, 5.461, 15.686], [0.557, 0.905, 16.263], [4.375, 8.388, 13.967], [7.951, 5.778, 14.326], [7.981, 1.965, 10.897], [5.344, 7.501, 15.056], [7.461, 3.026, 19.192], [9.524, 9.412, 14.597], [2.717, 8.669, 14.263], [5.726, 9.257, 16.404], [5.026, 8.042, 18.354], [3.927, 6.014, 16.892], [2.645, 1.32, 12.25], [4.39, 3.643, 13.09], [2.157, 3.881, 19.59]]}, "structure_after_r2SCAN": {"cell_angstrom": [10.5, 10.5, 29.0], "elements": "O O Si O Si O O O O O Si Si O O O O O O O Si O O Si O O O O O Si O O O O Si O Si O Si O O Si O O O Si O O O Si O Si Si Si Si Si O O O O O O O O O Si Si Si Si O Si O Si O O O Hf O O O O O O O Hf Hf O O O O O Hf Hf O O O O O O Hf Hf O O Hf O Hf O O Hf Hf O Hf Hf O O Hf O Hf O O Hf O O O O O O Hf O Hf O O Hf O O O Hf O Hf Hf O O Hf Hf O O Lu Lu O O Lu O Al O O O O O O Lu O O Lu Al Lu", "tags": "11101100100001111100010011001010101110101001101101000000001100000111111121221212111222211121221111211111122112211222122221212222112211121122211211111111111111111111", "positions_angstrom": [[4.228, 1.886, 13.633], [10.298, 4.721, 9.661], [1.212, 0.727, 9.293], [2.556, 7.418, 8.742], [4.05, 6.736, 18.196], [0.969, 3.357, 15.004], [2.048, 0.667, 7.915], [3.734, 3.728, 5.981], [1.3, 9.66, 9.83], [0.396, 8.59, 7.697], [4.088, 7.032, 8.392], [5.14, 9.681, 6.862], [4.251, 5.845, 7.304], [0.625, 6.054, 15.845], [5.026, 0.197, 11.871], [5.645, 3.254, 11.787], [0.313, 7.275, 10.008], [1.133, 5.46, 11.792], [7.866, 5.01, 7.592], [4.957, 4.532, 6.666], [5.914, 10.472, 8.064], [8.23, 10.418, 9.376], [1.022, 4.642, 8.555], [4.654, 8.32, 7.602], [1.672, 0.889, 13.844], [6.23, 8.941, 10.144], [7.579, 8.41, 7.893], [7.849, 2.363, 8.332], [0.615, 1.809, 14.709], [9.134, 9.117, 5.82], [9.684, 1.779, 13.971], [1.551, 3.405, 7.643], [7.153, 4.229, 9.96], [1.189, 8.236, 9.045], [7.363, 9.513, 12.467], [10.4, 5.933, 10.814], [3.792, 5.752, 11.733], [7.139, 3.821, 8.412], [6.495, 6.106, 11.981], [9.204, 5.132, 5.449], [2.515, 4.82, 11.23], [6.347, 9.361, 5.787], [3.873, 10.435, 6.189], [2.34, 4.81, 9.596], [6.022, 9.374, 11.66], [7.524, 7.031, 5.706], [4.955, 8.102, 12.1], [5.22, 9.957, 14.25], [2.306, 0.413, 6.331], [1.961, 1.616, 10.351], [7.704, 5.474, 6.044], [7.001, 9.549, 8.887], [0.225, 5.644, 5.837], [2.143, 3.384, 6.101], [7.676, 8.526, 6.268], [5.615, 3.677, 7.883], [6.231, 4.824, 5.637], [2.024, 1.841, 5.598], [4.976, 6.702, 9.714], [10.219, 1.386, 9.153], [0.423, 7.21, 5.381], [0.58, 5.734, 7.431], [1.295, 9.807, 5.666], [1.266, 4.502, 5.272], [0.193, 8.676, 6.106], [5.118, 6.581, 11.319], [7.946, 5.634, 12.685], [8.631, 1.47, 9.446], [9.117, 6.267, 11.721], [7.175, 3.303, 11.313], [8.086, 4.041, 12.406], [5.428, 0.836, 13.425], [9.34, 6.868, 21.706], [9.277, 5.44, 17.69], [7.59, 9.621, 23.479], [5.843, 8.332, 23.1], [4.299, 0.215, 19.784], [2.345, 4.348, 21.516], [2.328, 1.947, 18.022], [4.094, 1.938, 23.538], [7.533, 3.507, 15.842], [4.288, 2.946, 19.532], [0.889, 8.71, 16.576], [9.347, 3.089, 23.104], [0.592, 0.504, 22.005], [5.848, 4.34, 21.519], [0.596, 1.938, 23.533], [0.439, 5.594, 19.755], [9.206, 0.133, 17.753], [6.436, 5.445, 17.655], [9.341, 8.333, 23.098], [9.192, 9.549, 19.524], [4.088, 9.622, 23.474], [7.592, 7.18, 23.526], [7.728, 0.123, 15.669], [7.704, 8.003, 16.592], [9.698, 7.952, 18.3], [7.663, 5.452, 19.887], [7.592, 5.749, 22.0], [9.38, 9.147, 16.346], [4.329, 5.685, 19.473], [9.558, 2.799, 17.343], [5.938, 9.548, 19.489], [6.828, 1.517, 13.516], [9.374, 4.16, 19.358], [4.089, 7.182, 23.526], [4.092, 4.377, 23.472], [8.422, 0.246, 13.808], [0.81, 6.598, 17.848], [0.588, 9.623, 23.47], [4.091, 5.751, 22.0], [7.805, 6.782, 18.28], [3.664, 10.339, 16.571], [7.596, 1.936, 23.541], [4.093, 0.504, 22.012], [0.594, 4.379, 23.467], [4.239, 1.357, 18.146], [5.846, 9.591, 21.521], [2.343, 6.87, 21.702], [5.847, 3.086, 23.106], [2.345, 1.618, 21.718], [7.584, 0.232, 19.931], [5.842, 6.864, 21.709], [2.904, 3.456, 12.041], [2.34, 9.594, 21.516], [9.344, 4.343, 21.516], [2.345, 3.09, 23.102], [5.845, 1.615, 21.724], [2.085, 9.847, 15.52], [1.82, 4.763, 17.649], [9.343, 1.619, 21.72], [7.594, 0.501, 22.013], [6.094, 0.216, 17.792], [0.372, 0.179, 19.765], [2.57, 7.355, 18.371], [2.341, 8.334, 23.095], [0.368, 2.857, 19.616], [0.405, 1.444, 18.187], [0.591, 5.753, 21.994], [7.597, 4.377, 23.474], [9.336, 9.594, 21.519], [5.896, 4.127, 19.195], [7.525, 2.038, 17.16], [0.593, 7.183, 23.522], [7.512, 8.222, 19.625], [2.424, 4.93, 15.68], [9.504, 4.437, 15.74], [5.596, 2.75, 17.438], [4.354, 4.56, 14.396], [5.967, 5.4, 15.564], [0.688, 0.889, 16.073], [4.428, 8.35, 13.88], [7.988, 5.802, 14.272], [8.05, 1.967, 10.889], [5.4, 7.445, 14.934], [7.624, 2.997, 19.02], [9.705, 9.377, 14.416], [2.779, 8.714, 14.044], [5.896, 9.202, 16.246], [5.184, 7.995, 18.178], [4.076, 5.944, 16.756], [2.807, 1.184, 12.121], [4.446, 3.558, 13.016], [2.316, 3.803, 19.426]]}, "run_times": ["melt and quench of 2 cells with the learned potential PET-MAD, 64 runs (164 atoms): 2,341 to 5,345 s each on 4 vCPUs (AMD EPYC, Intel Xeon).", "r²SCAN relaxation, 128 runs (164 atoms): 129 to 1,800 s each on 16 vCPUs (AMD EPYC, Intel Xeon).", "HSE06 single point, 4 runs (164 atoms): 453 to 1,175 s each on 16 vCPUs (AMD EPYC, Intel Xeon)."]}